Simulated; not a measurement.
{"material": "amorphous Ge₂₆Sn₅Se₆₉", "nominal_atomic_percent": {"Ge": 26.0, "Se": 69.0, "Sn": 5.0}, "how_its_cells_were_made": "A learned potential (a NEP) cooled 6 melts of about 100 atoms (starting temperature 1200 K) at 0.7 K/ps, under 0.3 GPa, and another, PET-MAD, annealed them. VASP, in r²SCAN+rVV10 without spin, then relaxed each glass's atoms and volume at 0 K. The melts were cooled under a load, which was chosen to bring six trial glasses near their measured densities. So fast a quench leaves more disorder than a real glass has, and the composition may really crystallise or unmix.", "cell": "Number 3 of 6. One cell's values scatter about the glass's.", "atoms_in_the_cell": {"Ge": 26, "Se": 69, "Sn": 5}, "structure": {"method": "A learned potential's quench, last relaxed in r²SCAN+rVV10 by our DFT code.", "cubic_cell_side_angstrom": 14.64, "positions_angstrom": {"Ge": [[6.94, 12.05, 7.59], [11.94, 13.93, 1.91], [5.9, 6.81, 13.47], [8.48, 13.81, 3.12], [11.18, 1.52, 4.6], [12.57, 4.35, 11.47], [5.62, 12.58, 12.57], [3.12, 7.95, 7.37], [8.35, 8.87, 2.4], [2.17, 4.98, 5.73], [14.4, 12.99, 11.39], [0.6, 14.5, 8.26], [9.45, 6.36, 3.7], [12.17, 10.36, 10.02], [13.91, 5.51, 14.3], [8.0, 1.14, 8.84], [0.95, 8.38, 4.58], [7.29, 10.4, 13.93], [12.58, 8.43, 7.17], [14.41, 8.65, 1.02], [5.87, 1.09, 1.79], [4.87, 4.62, 11.68], [2.54, 2.06, 4.88], [13.38, 11.94, 0.11], [0.31, 1.85, 10.38], [7.37, 4.09, 9.44]], "Se": [[13.29, 1.06, 8.89], [11.9, 2.72, 13.05], [1.13, 9.74, 2.64], [14.07, 12.96, 2.18], [13.43, 7.58, 5.13], [12.05, 12.47, 11.12], [5.3, 7.42, 6.88], [13.79, 3.11, 14.41], [14.09, 9.11, 10.61], [11.4, 3.68, 5.56], [13.52, 6.59, 1.74], [11.16, 4.35, 9.61], [4.17, 3.69, 5.48], [0.24, 4.14, 10.86], [8.81, 0.9, 4.94], [4.0, 12.61, 10.84], [0.59, 11.69, 13.23], [8.55, 6.64, 1.51], [12.45, 10.74, 7.66], [8.03, 3.05, 7.42], [1.09, 8.4, 13.68], [1.78, 3.74, 1.8], [11.36, 4.88, 3.55], [11.61, 13.46, 14.24], [4.16, 0.25, 0.37], [7.96, 5.72, 5.34], [10.21, 8.65, 3.87], [4.98, 3.96, 9.43], [12.42, 6.37, 12.69], [12.42, 9.84, 0.51], [9.97, 14.51, 9.0], [6.32, 9.34, 3.43], [10.47, 7.38, 6.95], [11.76, 1.62, 2.33], [7.93, 12.07, 12.37], [6.41, 12.88, 3.85], [6.3, 14.34, 8.0], [1.5, 6.08, 13.71], [4.78, 11.54, 6.74], [13.42, 7.37, 9.22], [8.85, 11.53, 6.24], [4.34, 6.93, 11.7], [1.73, 6.04, 7.76], [7.81, 6.39, 9.72], [7.15, 10.43, 9.29], [5.69, 0.49, 4.1], [1.89, 9.7, 6.25], [7.97, 2.29, 10.93], [5.41, 0.28, 13.04], [0.72, 13.97, 5.95], [0.59, 3.2, 5.59], [8.85, 10.73, 0.99], [2.89, 8.98, 9.51], [7.74, 8.23, 13.07], [0.27, 0.46, 12.33], [3.37, 3.31, 12.95], [12.31, 14.42, 5.79], [4.75, 6.79, 0.9], [8.05, 0.29, 1.1], [5.03, 11.01, 14.27], [10.47, 12.55, 3.23], [10.25, 9.14, 10.73], [6.03, 3.42, 1.91], [2.25, 1.35, 9.08], [3.0, 14.48, 5.63], [2.27, 6.53, 3.92], [0.8, 12.37, 9.35], [2.24, 1.58, 2.56], [6.86, 4.67, 13.01]], "Sn": [[5.67, 6.78, 4.24], [4.63, 10.76, 9.2], [10.36, 6.85, 9.44], [4.01, 4.31, 0.6], [9.96, 13.76, 6.59]]}}, "density": {"method": "The volume that VASP's r²SCAN+rVV10 gave after the learned potential's quench.", "known_error": "It was about 4% under the measured density in 32 chalcogenide glasses and films.", "g_per_cm3": 4.2}, "thermal_conductivity": {"method": "Calculated by the harmonic theory of Allen and Feldman, in r²SCAN+rVV10 without spin, by our plane-wave PAW DFT code. That relaxed the cell's atoms again at its volume, to 0.003 eV/Å, and found its force constants by perturbation theory, at 300 eV and Γ. They were interpolated to 4×4×4 wavevectors, with the long-ranged forces of the Born charges. A mode's diffusivity sums its couplings to the others by the heat flux, and we gave that sum's delta function a Gaussian's standard deviation of 0.41 meV, which is four spacings of the lower half of the modes. The modes have Bose–Einstein statistics, and the structure is frozen at every temperature. Anharmonicity, the long free paths of sound waves, any electrons' heat and a film's interfaces are left out.", "known_error": "It usually reads low, and it failed its check on changes. For about 35 chalcogenide glasses and films at room temperature, it gave a median of about 0.75 of the measured value, and 0.6 to 1.15 for eight in ten. Most bulk selenides read about 0.7, as did Ge₂Sb₂Te₅, the best-measured film, while one laboratory's films and two Te-rich glasses mostly read high. It followed the changes among bulk Ge–Ga–Se glasses, but among like tellurides it did worse than assuming none. Other temperatures are unchecked, and many such glasses soften or crystallise below 600 K.", "at_300_k_w_per_m_k": 0.136, "along_x_y_and_z_at_300_k_w_per_m_k": [0.108, 0.146, 0.153], "by_temperature_w_per_m_k": {"100 K": 0.12, "150 K": 0.128, "200 K": 0.132, "250 K": 0.134, "300 K": 0.136, "400 K": 0.137, "500 K": 0.138, "600 K": 0.138}}, "dielectric_response": {"method": "Perturbation theory in r²SCAN+rVV10 by our DFT code, on one shifted k-point, with the ions' part from the harmonic modes at Γ. One soft mode can dominate that part in a cell.", "known_error": "These weren't checked against measurements, and defect levels in a quenched cell's gap can inflate them. In 99 chalcogenide cells the electronic constant was a median 6% above that of a method in VASP, and the static one 9%. In this cell, the program warned that the k-points may be too few for this response.", "electronic_dielectric_constant": 6.27, "static_dielectric_constant": 8.95, "mean_born_charges_e": {"Ge": 2.35, "Se": -1.09, "Sn": 2.77}}, "run_times": ["r²SCAN+rVV10 relaxation, perturbation theory with a field and Allen–Feldman sums in our DFT code (100 atoms): 1,097 s on 16 vCPUs (AMD EPYC)."]}